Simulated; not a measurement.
{"formula": "YbZn2", "space_group": "Imma", "property": "optical response and colour of a metal", "method": {"name": "r²SCAN", "program": "dft", "known_error": "In our tests on 21 metals, its reflectance near 633 nm missed the measured one by 4 percentage points in the median, but by 19 to 28 in copper, TiN and AuAl₂, and in an earlier test by 38 in VN."}, "notes": ["The spectrum is that of independent particles, without local fields or spin–orbit coupling. The free electrons' damping isn't calculated, but taken as 0.1 eV. The transitions between bands are smeared by 0.1 eV, and their lifetimes, which would smooth peaks and dips, are left out.", "A reflectance is a flat surface's at normal incidence, and the colour is that of its mirror reflection in daylight. They and ε are means over polarisations. The film is free-standing and has that mean ε, and the sunlight is AM1.5G. The sphere is far smaller than the wavelength, and a value for a range is a mean over photon energy.", "Correlation, which makes the electrons of a narrow f band heavier, is left out, so the real plasma energies are probably lower. r²SCAN misplaces the f levels of Yb, so the transitions from or to them are unreliable.", "The lowest plasmon is taken as the first energy at which ε₁ rises through zero with an ε₂ under 2, or under 5 if that zero is sharp. The strongest peak of energy loss can lie far higher. Over 8 eV ε₁ often grazes zero, so the plasmon can be many eV wide, and another zero could have counted. Its energy hasn't been tested against measurement.", "The remaining notes are on the crystal's structure and ground state.", "r²SCAN binds trivalent Yb too weakly, by about 0.6 eV for each Yb atom beyond its usual error, and divalent YbCl₂ by 0.4, in our tests against measurement. It also puts Yb's filled 4f levels too high, which narrows the gap of a compound of divalent Yb or closes it."], "caution": "The crystal's structure or ground state is in some doubt; see the notes after the results.", "values": {"unscreened_plasma_energy_of_free_electrons_eV": 4.02, "least_unscreened_plasma_energy_over_polarisations_eV": 3.5, "polarisation_of_plasmon_and_onset": "along a", "lowest_plasmon_eV": 13.0, "interband_onset_eV": null, "reflectance_percent": {"450 nm": 62, "550 nm": 69, "633 nm": 67, "650 nm": 67}, "permittivity_at_633_nm": {"ε1": -12, "ε2": 19}, "interband_ε2": {"0.5 eV": 93, "0.75 eV": 69, "1 eV": 45, "1.25 eV": 31, "1.5 eV": 24, "2 eV": 18, "3 eV": 7.2, "5 eV": 5.5}, "plasmonic_quality_−ε1/ε2_at_633_nm": 0.62, "colour_CIELAB": {"L*": 86, "a*": -3, "b*": 5, "C*": 5}, "sunlight_absorbed_by_an_opaque_piece_percent": 30, "daylight_through_a_10_nm_film_percent": 26, "width_of_hyperbolic_range_eV": 0.0, "absorption_of_a_small_sphere_in_water_um2_per_um3": {"400 to 700 nm": 22, "700 to 1350 nm": 4.1}, "mean_interband_ε2_from_800_to_2500_nm": 50}, "structure": {"cell": {"a": 4.456, "b": 7.132, "c": 7.4}, "sites": [["Yb", "4e", 0, 0.25, 0.0463], ["Zn", "8h", 0, 0.0558, 0.6646]], "relaxed_in": "r²SCAN", "starting_structure": "a measured one from the Crystallography Open Database"}, "ground_state": {"method": "r²SCAN", "program": "dft", "energy_above_hull_meV_per_atom": 0, "magnetic_order": "none"}, "notes_on_the_results": {"notes": ["The free electrons' plasma energy is 4.02 eV (4.6 along a, 3.9 along b and 3.5 along c). The plasmon is given for light polarised along a, where the crystal conducts best. That polarisation's ε₁ first rises through zero at 4.01 eV, but with an ε₂ of 6.5 that is too damped to count as a plasmon. The lowest zero that is sharp, or has little loss, is the plasmon at 13.00 eV.", "For light polarised along a, the ε₂ of the transitions between bands is already over 1 at 0.3 eV, the lowest energy that is looked at, so no onset is given. A clear window, in which it stays under 1 just above the plasmon, is looked for only where the plasmon lies under 5 eV.", "At 633 nm, by axis, ε is −13 + 12i along a, −6.6 + 17i along b and −15 + 27i along c. Depending on the polarisation, it reflects 72% along a, 60% along b and 70% along c, a contrast of 12 points.", "The absorption of a small sphere of it in water has no strong, clear peak between 0.5 and 5 eV, but rises to 86 μm² per μm³ by 5 eV. The sphere's plasmon needs ε₁ near −3.5 and a small ε₂.", "From 4.01 eV to 4.39 eV, ε₁ is negative for one polarisation and positive for another. But to count as hyperbolic it has to be larger in size than ε₂ in both, and no such range is 0.05 eV wide. Within that stretch it comes nearest at 4.20 eV, where ε is 0.24 + 6.8i along a, −1.9 + 4.8i along b and −2.9 + 4.5i along c.", "The remaining notes are on the crystal's structure and ground state.", "Its volume ends 7% smaller than in the measured structure from which it began, which is beyond the usual error.", "Learned potentials relaxed some other structures of this formula and put them higher, and DFT didn't calculate them, so one may still be lower.", "Spin–orbit coupling takes the ground state's density of states at the Fermi level from 0.85 to 1.41 per eV per atom. So large a change may come from a sharp peak, and is then unreliable."]}, "run_times": {"this_property": ["r²SCAN single point with independent-particle optics (6 atoms, 500 k-points, 45 empty bands): 23 min on 4 vCPUs (AMD EPYC)."]}}